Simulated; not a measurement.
{"formula": "Ag3NSeO3", "space_group": "R3c", "property": "point defect", "of": {"defect": "Tb on Ag's site"}, "method": {"name": "r²SCAN supercell at one k-point, searched from several starting structures in PBEsol, corrected for its size, and set against HSE06's band edges, with the 4f electrons of Tb held in the core, as many as Tb³⁺ has", "program": "VASP 6.6.1, with our DFT code for the band edges and the permittivity, and pydefect 0.10.1 for the correction", "known_error": "This sort of defect wasn't checked systematically, but donors' levels deeper than 0.1 eV were 0.4 eV from measured ones on average, and anion vacancies' 0.6 eV; any level at which the 4f shell of Tb gains or loses an electron is missing, and so is any charge that needs one; formation energies were 0.5 eV off for Schottky and Frenkel pairs, nearly all in halides, and a like calculation of neutral oxygen vacancies was 0.8 eV off."}, "notes": ["Charges from +2 to 0 were calculated, in a supercell of 64 atoms whose images lie 10.5 Å apart. There, at one mean-value k-point, away from Γ, VASP relaxed ten defect structures with PBEsol, and then, with r²SCAN, the best at each charge that the defect held. A relaxation stops, often at its first step in the second functional, once it is predicted to gain under 4 meV more in the first or 8 meV in the second, and that gain is counted. One that runs out of steps may have up to 50 meV left. The size correction (after Kumagai and Oba) uses a static permittivity of 8.1 to 10.6 by axis.", "Only the nearest neighbours are listed, so longer bonds may be left out.", "The remaining notes are on the crystal's structure and ground state.", "r²SCAN puts Cu's and Ag's filled d levels too high, so such a compound's gap is typically 0.8 to 1.5 eV too narrow, and can close."], "caution": "Some of these results are doubtful; see the notes after them.", "structure": {"cell": {"a": 8.462, "c": 11.555}, "sites": [["Ag", "18b", 0.0609, 0.2614, 0], ["N", "6a", 0, 0, 0.068], ["Se", "6a", 0, 0, 0.2174], ["O", "18b", 0.0733, 0.2086, 0.2726]], "relaxed_in": "r²SCAN", "starting_structure": "a measured one from the Crystallography Open Database"}, "values": {"stable_charges": null, "transition_levels": null, "formation_energy_with_fermi_level_at_valence_band_top_eV": null, "formation_energy_with_fermi_level_in_mid_gap_eV": null}, "ground_state": {"method": "r²SCAN", "program": "our DFT code", "energy_above_hull_meV_per_atom": 327, "magnetic_order": "none"}, "notes_on_the_results": {"notes": ["The band edges are HSE06's, by our DFT code, 1.9 eV apart. Aligned by the mean electrostatic potential, HSE06's valence-band top lies 0.63 eV below r²SCAN's, and its conduction-band bottom 0.30 eV above r²SCAN's, whose gap is 0.93 eV with the supercell's settings. Unless it is said below, a deep level stays put while those edges move, so its depth changes by that edge's shift.", "The defect's levels aren't settled, since at a charge of +2 and 0 the whole cell rearranged. Started from the same rearrangement, the perfect supercell gains nothing that matters in PBEsol, so the rearrangement is the defect's own, and reaches too far for this cell.", "The study goes on without counting those runs of the defect, so none of the numbers below is settled. That leaves no calculated state at a charge of 0, though one there may be stable. It may lie far lower, so any formation energy below may be far too high, and any charge beyond those that were calculated is a guess. As the Fermi level rises through the gap, the defect's charge goes from +2 to +1, then 0. (+2/+1) isn't settled: at a charge of +1, the search for a trapped electron found only one that has at most a quarter of its orbital on any one atom, and whose depth this method can't give. Such a carrier can still be a small polaron that one atom shares with its neighbours. By r²SCAN or r²SCAN+rVV10, with the self-interaction taken out, most that we examined had over two thirds of their orbital on seven atoms. (+1/0) isn't settled: at a charge of +1, the search for a trapped electron found only one that has at most a quarter of its orbital on any one atom, and whose depth this method can't give. It isn't known whether the defect can turn negative.", "At a charge of +2, it has 5 O at 2.31 to 2.46 Å and 1 N at 2.38 Å, where Ag had 1 N at 2.15 Å and 1 O at 2.18 Å, and lies 1.0 Å off the site, and one O atom has moved 0.8 Å towards the defect's site.", "Formation energy, not settled: 3.24 eV with the Fermi level in mid-gap (1.39 eV at the valence-band top and 4.77 eV or less at the conduction-band bottom), with chemical potentials, counted from the elements at 0 K, of −9.29 eV for Tb and 0.00 eV for Ag, in equilibrium with elemental Ag, solid Ag₂SeO₃ from the Materials Project, solid Ag₂Se from the Materials Project and solid Tb₂(SeO₃)₃ (structure by analogy). By these energies the crystal can't form from N₂ and O₂ at 1000 K and 1 bar (−1.03 eV for N and −1.10 eV for O), so, of the growths that its competing phases allow, the one that needs the least of those gases is taken, whether or not it is the best. The competing phases have Tb only as trivalent, so a real phase with another valence could raise the defect's least cost. These energies put the crystal 325 meV per atom above its competing phases of other formulas, so it is taken as level with them, which narrows the chemical potentials' range or fixes them.", "At a charge of +2 and 0 at least one starting structure didn't settle, or rearranged the whole cell, and is left out. The 4f electrons of Tb are held in the core, so any band edge, level or trapping that they would bring is left out.", "These further numbers aren't settled. States at a charge of +2 and 0 aren't counted, since the whole cell rearranged. If they are counted, then by r²SCAN's own states, at +2 and 0, (+2/0) lies 0.86 eV below the conduction-band bottom. The formation energy in mid-gap is then 3.05 eV, under the conditions of growth that favour the defect most. At a charge of +1 the search for a trapped electron found one that is bound by 0.44 eV, but only 18% of it lies on its leading atom. The distortion that traps the electron costs 1.03 eV, so that its light would peak at 0.39 eV."]}, "run_times": {"this_property": ["Our DFT code, r²SCAN single point (16 atoms, 50 k-points): 12 s on 4 vCPUs (AMD EPYC).", "Our DFT code, HSE06 single point (16 atoms, 80 k-points): 56 s on 16 vCPUs (AMD EPYC).", "Our DFT code, r²SCAN single point with band energies (16 atoms, 108 k-points, bands at 4 k-points): 10 s on 4 vCPUs (AMD EPYC).", "Our DFT code, r²SCAN DFPT Γ-point phonons, permittivity and Born charges with their ground state (16 atoms, 108 k-points, further k-points of its own for the field's response): 1.9 min on 16 vCPUs (AMD EPYC).", "pydefect, finite-size charge corrections, 10 runs: 2 to 4 s each on 4 vCPUs, summing to 26 s.", "Its runs, timed or not, include those on the perfect crystal, and any on an element, but not those behind its hull of competing phases."]}}